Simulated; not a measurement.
{"formula": "LiFe2F6", "space_group": "P4_2nm", "property": "band gap and magnetic moments under pressure", "method": {"name": "r²SCAN+U (U = 2.5 eV on Fe), from cells of slightly less and more volume with the shape and atoms relaxed, at 0 K", "program": "dft", "known_error": "In our tests of r²SCAN on nine mostly stiff crystals without moments, the gap's dE/d ln V was on average 1.0 eV from the measured one and its dE/dP 7 meV per GPa, though a soft crystal's error per GPa can be many times that, and those tests say nothing of a magnet's slopes."}, "notes": ["The remaining notes are on the crystal's structure and ground state.", "In our tests on five chlorides and bromides, the gap in r²SCAN with a U was up to 1.5 eV too narrow. We have tested no fluoride, whose gap may be several eV too narrow.", "r²SCAN+U can choose the wrong magnetic order, or give one to a crystal that really has none."], "values": {"gap_slope_with_pressure_meV_per_GPa": -16.8, "gap_slope_with_log_volume_eV": 1.33, "least_direct_gap_slope_with_log_volume_eV": 1.17, "log_moment_slope_with_log_volume": 0.04, "hydrostatic_bulk_modulus_GPa": 79.6}, "structure": {"cell": {"a": 4.666, "c": 9.287}, "sites": [["Li", "2a", 0, 0, 0], ["Fe", "2a", 0, 0, 0.3301], ["Fe", "2a", 0, 0, 0.6624], ["F", "4c", 0.1986, 0.1986, 0.5072], ["F", "4c", 0.1952, 0.1952, 0.8222], ["F", "4c", 0.2074, 0.2074, 0.1606]], "relaxed_in": "r²SCAN+U (U = 2.5 eV on Fe)", "starting_structure": "a measured one from the Crystallography Open Database"}, "ground_state": {"method": "r²SCAN+U", "program": "dft", "energy_above_hull_meV_per_atom": 0, "band_gap_eV": 0.95, "magnetic_order": "antiferromagnetic"}, "notes_on_the_results": {"notes": ["With 2% less and more volume (steps of 0.02 in ln V), and the shape and atoms relaxed, in the same magnetic order, the pressure changes by +1.67 and −1.52 GPa, which is a bulk modulus of 79.6 GPa. Each 1% of volume changes a by 0.33% and c by 0.33%.", "The r²SCAN+U gap changes by −26 meV when squeezed and by +27 meV when stretched, so dE/d ln V is 1.33 eV and dE/dP is −16.8 meV per GPa.", "The least direct gap changes by −23 meV when squeezed and by +24 meV when stretched, so its dE/d ln V is 1.17 eV and its dE/dP is −14.7 meV per GPa.", "The integral of the spin density's size, which is 0.97 μB per atom, changes by −0.09% when squeezed and by +0.09% when stretched, so d ln m/d ln V is 0.04."]}, "run_times": {"this_property": ["r²SCAN+U relaxation in a fixed cell, 6 runs (18 atoms, 192 k-points, spin-polarised): from 24 s (1 step) to 77 s (7 steps) on 16 vCPUs (AMD EPYC), summing to 5.0 min.", "r²SCAN+U single point with band energies, 3 runs (18 atoms, 192 k-points, spin-polarised): from 26 s (bands at 57 k-points) to 29 s (bands at 46 k-points) on 16 vCPUs (AMD EPYC), summing to 82 s.", "Together these used 1.7 vCPU-hours."]}}